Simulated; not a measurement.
{"material": "TaIr₃ on AlGaN₂(0001)", "family": "contacts to nitride semiconductors", "design": {"semiconductor": "AlGaN2", "face": "(0001)", "contact": "TaIr3"}, "name": "TaIr₃ on AlGaN₂(0001)", "semiconductor": "AlGaN2", "semiconductor_face": "(0001)", "contact": "TaIr3", "contact_structure": "relaxed from COD 1538001", "contact_space_group": "Pm-3m", "spin": "none, so any magnetic order is left out", "terminating_element": null, "segregated_element": null, "method": "Periodic cells of alternating semiconductor and contact, each with two interfaces and its own orientation of the contact, which takes the strain. The learned potential PET-MAD chose each cell's endings and arrangement. Our DFT code then relaxed all but the semiconductor's middle in r²SCAN (PAW, 480 eV). A barrier joins r²SCAN's Fermi level to the bulk's HSE06 band edges through the electrostatic potential in that middle, with spin–orbit coupling in the valence edge. It is the named face's, and the interface energy is the mean of that face's and the opposite one's. The interface energy is against the bulk semiconductor and the strained contact, whose strain energy is the learned potential's, at the chemical potentials given, which are in the middle of any range that is left free, and against the pure element for any added atoms. That with no reservoir has each cell at the potentials that favour it least, of those that the two crystals allow with the difference between the two mixed elements held as given. A relaxation has settled once its forces are under 0.12 eV/Å and the next step promises under 0.03 eV, or once they are under 0.35 eV/Å and two steps have gained under 0.03 eV.", "check_against_measurements": {"summary": "This method failed its comparison with measurements on such contacts. Against published electron barriers of 13 contacts on GaN and AlN, it was 1.16 eV off (root mean square), though studies of n-type and p-type layers differ by more than that among themselves. Within one study, the difference between two contacts was 1.00 eV off, which is worse than the 0.42 eV of predicting none. AlGaN₂, BN, most compounds and interface energies are unchecked. That comparison came before the search was made to favour stoichiometric faces, and a rerun of most of its cases was still worse than predicting none. The calculated gaps of GaN and AlN are 3.15 and 5.61 eV, against a measured 3.43 (Liu et al., MRS Proceedings) and 6.02 (Physical Review B 82, 075208, 2010). So these values are this method's, and aren't known to be a real contact's.", "properties": {}}, "notes": ["with one cell, the barrier is that of the arrangement found, and another search could give a different one", "across this face the ordered alloy is a stack of pure planes, and each face is tried with only three of its four endings, so which parent compound's layer the contact meets, and a surplus of up to a plane, needn't be a preference", "on this polar face the barrier is rough, as the potential's slope in the semiconductor's middle is followed in a straight line to the face", "every interface is clean and at 0 K; the search lets the outer 3 to 4 Å of each crystal mix, which for a reactive metal can take up most or all of the contact, as that may be only 11 Å thick", "the search is short and can miss the lowest arrangement, and the barriers have no image lowering or band bending", "the k-mesh is shifted to leave out the zone's centre, so states at a band's very edge aren't sampled; a negative barrier means that the Fermi level lies in the band, and its size is rough", "VASP supplied the band edges' small steps from the k-mesh to the true extrema, and the spin–orbit shift", "the two mixed elements' chemical potentials differ as the energies of formation of AlN and GaN do, or as nearly as the contact allows", "in choosing the cells, any more or less N than a stoichiometric face has was priced at whichever end of the semiconductor's range of chemical potentials favours it least", "AlGaN₂ is an ordered crystal, which stands for the alloy with equal parts", "the search could add or remove outer atoms, so the element that meets the contact needn't be the one that usually ends this face"], "electron_barrier_eV": 2.29, "hole_barrier_eV": 1.89, "hse06_band_gap_eV": 4.18, "interface_energy_J_per_m2": 1.83, "interface_energy_with_no_reservoir_J_per_m2": 2.24, "values_are": "means over the cells", "cells_without_a_result": 0, "barrier_standard_error_eV": 0.27, "barrier_standard_error_is": "from the 0.27 eV by which such a contact's cells usually scatter", "chemical_potentials_against_the_elements_eV": {"Al": -2.6, "Ga": -0.65, "N": -0.65, "Ta": -1.5, "Ir": -0.5}, "cells": [{"contact_face": "(111)", "contact_strains_percent": [-1.2, -1.2], "area_angstrom2": 25.7, "formula": "Al12Ga14Ir18N24Ta6", "electron_barrier_eV": 2.29, "hole_barrier_eV": 1.89, "interface_energy_J_per_m2": 1.83, "rough_electron_barrier_at_the_opposite_face_eV": 3.01, "k_mesh": [6, 6, 1], "largest_force_eV_per_angstrom": 0.062, "relaxation_settled": true, "thickest_mixed_layer_angstrom": 0.0, "contact_atoms": 24, "contact_atoms_over_3.6_angstrom_from_the_semiconductors": 17, "structure_from_the_learned_potential": {"lattice_angstrom": [[0.0, 5.448, 0.0], [-4.718, -2.724, 0.0], [-0.006, -1.813, 36.037]], "species": ["Ta", "Ir", "Ir", "Ir", "Ir", "Ir", "Ir", "Ta", "Ga", "Ga", "N", "N", "N", "Al", "Al", "Al", "N", "N", "N", "Ga", "Ga", "Ga", "N", "N", "N", "Al", "Al", "Al", "N", "N", "N", "Ga", "Ga", "Ga", "N", "N", "N", "Al", "Al", "Al", "N", "N", "N", "Ga", "Ga", "Ga", "Al", "N", "N", "N", "Al", "Al", "N", "N", "Ga", "Ga", "Ga", "N", "Ta", "Ir", "Ir", "Ir", "Ir", "Ir", "Ir", "Ta", "Ir", "Ta", "Ir", "Ir", "Ir", "Ta", "Ir", "Ir"], "cartesian_positions_angstrom": [[-1.576, -0.91, -13.938], [-3.929, 3.164, -13.974], [-3.93, 0.461, -13.975], [-1.588, 1.812, -13.975], [-3.167, -0.913, -11.717], [-0.782, 0.467, -11.715], [-0.78, 3.161, -11.714], [-3.147, 1.811, -11.75], [-1.58, 4.537, -9.794], [-0.005, 1.808, -9.756], [-1.572, 4.539, -7.899], [0.001, 1.814, -7.877], [-3.145, 1.815, -7.861], [-1.625, 2.698, -7.317], [-3.14, 0.057, -7.318], [-4.669, 2.689, -7.317], [-3.145, -0.011, -5.423], [-0.011, 0.005, -5.423], [-1.565, 2.731, -5.422], [-4.719, -0.907, -4.757], [-1.573, 4.541, -4.754], [-3.146, 1.816, -4.775], [-4.718, -0.908, -2.798], [-1.573, 4.54, -2.798], [-3.145, 1.816, -2.798], [-3.145, 0.0, -2.226], [0.0, 0.0, -2.226], [-1.573, 2.724, -2.226], [-3.145, 0.0, -0.334], [0.0, 0.0, -0.334], [-1.573, 2.724, -0.334], [-4.718, -0.908, 0.334], [-1.573, 4.54, 0.334], [-3.145, 1.816, 0.334], [-4.718, -0.908, 2.3], [-1.573, 4.54, 2.3], [-3.145, 1.816, 2.3], [-3.145, 0.0, 2.872], [0.0, 0.0, 2.872], [-1.573, 2.724, 2.872], [-3.146, 0.001, 4.768], [-0.001, 0.001, 4.761], [-1.574, 2.725, 4.772], [-4.717, -0.912, 5.43], [-1.57, 4.546, 5.43], [-3.152, 1.818, 5.43], [-4.718, -2.723, 8.0], [-1.565, -0.898, 7.395], [-4.714, -0.919, 7.395], [-3.158, 1.819, 7.395], [-1.573, 2.725, 7.933], [-3.146, 0.001, 7.959], [-1.575, 2.725, 9.797], [-3.147, 0.002, 9.845], [-0.019, 1.866, 10.566], [-3.095, 1.809, 10.568], [-1.608, 4.5, 10.568], [-0.002, 5.448, 9.954], [-4.726, 2.722, 13.022], [-0.008, 2.697, 13.022], [-2.386, 1.369, 13.022], [-2.35, 4.096, 13.022], [-3.945, -1.371, 15.252], [-3.943, 1.366, 15.254], [-1.572, -0.004, 15.252], [-1.582, 2.723, 15.183], [-0.791, 4.079, 17.518], [-3.154, -0.001, 17.56], [-3.151, 2.728, 17.519], [-0.802, 1.359, 17.52], [-2.367, 1.364, 19.791], [-4.728, 2.723, 19.735], [-4.73, -0.002, 19.792], [-2.367, 4.082, 19.794]]}, "structure_relaxed_in_r2scan": {"lattice_angstrom": [[0.0, 5.448, 0.0], [-4.718, -2.724, 0.0], [-0.003, -1.82, 35.995]], "species": ["Ta", "Ir", "Ir", "Ir", "Ir", "Ir", "Ir", "Ta", "Ga", "Ga", "N", "N", "N", "Al", "Al", "Al", "N", "N", "N", "Ga", "Ga", "Ga", "N", "N", "N", "Al", "Al", "Al", "N", "N", "N", "Ga", "Ga", "Ga", "N", "N", "N", "Al", "Al", "Al", "N", "N", "N", "Ga", "Ga", "Ga", "Al", "N", "N", "N", "Al", "Al", "N", "N", "Ga", "Ga", "Ga", "N", "Ta", "Ir", "Ir", "Ir", "Ir", "Ir", "Ir", "Ta", "Ir", "Ta", "Ir", "Ir", "Ir", "Ta", "Ir", "Ir"], "cartesian_positions_angstrom": [[-1.571, -0.908, -13.882], [-3.925, 3.165, -13.969], [-3.921, 0.467, -13.971], [-1.586, 1.82, -13.97], [-3.167, -0.904, -11.714], [-0.777, 0.472, -11.713], [-0.774, 3.16, -11.713], [-3.144, 1.822, -11.747], [-1.578, 4.534, -9.788], [-0.004, 1.809, -9.733], [-1.575, 4.538, -7.903], [-0.002, 1.813, -7.866], [-3.147, 1.814, -7.87], [-1.629, 2.696, -7.318], [-3.143, 0.059, -7.319], [-4.67, 2.687, -7.319], [-3.144, -0.01, -5.422], [-0.01, 0.001, -5.421], [-1.567, 2.73, -5.421], [-4.719, -0.909, -4.762], [-1.574, 4.539, -4.757], [-3.146, 1.815, -4.773], [-4.718, -0.908, -2.798], [-1.573, 4.54, -2.798], [-3.145, 1.816, -2.798], [-3.145, 0.0, -2.226], [0.0, 0.0, -2.226], [-1.573, 2.724, -2.226], [-3.145, 0.0, -0.334], [0.0, 0.0, -0.334], [-1.573, 2.724, -0.334], [-4.718, -0.908, 0.334], [-1.573, 4.54, 0.334], [-3.145, 1.816, 0.334], [-4.718, -0.908, 2.3], [-1.573, 4.54, 2.3], [-3.145, 1.816, 2.3], [-3.145, 0.0, 2.872], [0.0, 0.0, 2.872], [-1.573, 2.724, 2.872], [-3.147, -0.0, 4.772], [-0.001, -0.0, 4.763], [-1.574, 2.724, 4.776], [-4.718, -0.915, 5.428], [-1.569, 4.545, 5.428], [-3.154, 1.818, 5.428], [-4.721, -2.725, 8.005], [-1.567, -0.899, 7.396], [-4.718, -0.921, 7.396], [-3.16, 1.818, 7.396], [-1.576, 2.724, 7.937], [-3.149, -0.001, 7.954], [-1.579, 2.724, 9.804], [-3.151, -0.001, 9.841], [-0.021, 1.864, 10.562], [-3.102, 1.802, 10.563], [-1.614, 4.503, 10.566], [-0.005, 5.447, 9.961], [-4.717, 2.72, 13.043], [0.004, 2.697, 13.01], [-2.38, 1.374, 13.008], [-2.34, 4.106, 13.009], [-3.933, -1.367, 15.26], [-3.934, 1.365, 15.261], [-1.569, 0.004, 15.263], [-1.574, 2.725, 15.132], [-0.787, 4.082, 17.498], [-3.147, -0.001, 17.556], [-3.136, 2.726, 17.502], [-0.794, 1.367, 17.502], [-2.358, 1.37, 19.776], [-4.718, 2.726, 19.721], [-4.727, -0.002, 19.773], [-2.355, 4.078, 19.774]]}}], "notes_on_the_results": {"notes": ["the search could add or remove atoms at the chemical potentials given, as if from a reservoir, and the interface energy includes what that gained; had the two crystals been their only source, with pure elements left over or the alloy's proportions shifted, the same cells would give 2.24 J/m², or less if those elements reacted in turn"]}, "run_times": ["structure search with the learned potential PET-MAD, 2 runs (74 to 131 atoms): 389 to 761 s each on 16 vCPUs (AMD EPYC).", "r²SCAN relaxation in our DFT code (74 atoms): 107 s on 16 vCPUs (AMD EPYC).", "r²SCAN single point in our DFT code (74 atoms): 286 s on 16 vCPUs (AMD EPYC)."]}